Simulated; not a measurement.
{"formula": "SrCoGa2", "space_group": "Cmcm", "property": "magnetocrystalline anisotropy and orbital moments", "method": {"name": "r²SCAN with spin–orbit coupling, in the projected form, by second variation, summed by tetrahedra", "program": "dft", "known_error": "On 20 ferromagnetic metals in our tests, given their measured structures and orders, it had the measured easy direction for 16 and the anisotropy constant within a factor of two for 10, but another order can reverse its sign. r²SCAN has no unique form for spins that can tilt. On 60 random magnets with small cells, in the DFT code but with smearing, older PAW data and coarser k-meshes, the spin–orbit part in its multicollinear form, which we trust less, differed from the projected form's by a median of 21%, and had the other sign for 6. In the projected form, second variation came within 10% of self-consistent runs for 56 of the 58 of those that had both."}, "notes": ["The anisotropy is for 0 K, and includes the dipolar energy. We haven't tested the orbital moments against measurements.", "The remaining notes are on the crystal's structure and ground state.", "r²SCAN puts the magnetic metals Cr, Fe and Co too low in energy beside many of their compounds, so one that has been made can seem unstable, most of all where that element is among its competing phases.", "r²SCAN can give a metal moments that are too large, or that the real one lacks, and can choose the wrong order."], "structure": {"cell": {"a": 4.013, "b": 11.437, "c": 7.172}, "sites": [["Sr", "4c", 0, 0.0495, 0.25], ["Co", "4c", 0, 0.7736, 0.25], ["Ga", "8f", 0, 0.3223, 0.0609]], "relaxed_in": "r²SCAN", "starting_structure": "a guess, made by putting other elements into a known structure and scaling its cell"}, "values": {"anisotropy_constant_MJ_per_m3": 0.15, "anisotropy_energy_meV_per_magnetic_atom": 0.075, "easy_axis": "c", "hard_axis": "b", "direction_is_clear_of_the_k_point_error": true, "orbital_moments_μB": {"spins along c": {"Co": 0.097}, "spins along a": {"Co": 0.086}}}, "ground_state": {"method": "r²SCAN", "program": "dft", "energy_above_hull_meV_per_atom": 169, "magnetic_order": "antiferromagnetic"}, "notes_on_the_results": {"notes": ["In the calculated order, spins are parallel out to 4.01 Å, and opposed in all of the Co–Co pairs at 4.14 Å. The real crystal's pattern can be another.", "Spin–orbit coupling is added to the collinear state by second variation. In r²SCAN the spin moments within atomic spheres are Co ±1.41 μB.", "The easiest direction is c. Spins along a cost 0.075 meV per magnetic atom more, and along b, the hardest, 0.183. The barrier between the first two is K = 0.146 MJ/m³, to within about 0.035 from the k-points and how they are summed.", "In meV per magnetic atom, the energy along a less that along c is made of +0.088 from spin–orbit coupling in second variation with smearing, −0.006 from removing the smearing and −0.007 from the dipolar fields between the atoms (without a sample's shape). Half the change in each element's spin–orbit energy is Sr +0.012, Co +0.089, Ga −0.018. That splits what two elements cause together equally between them, and would add up to the first part if second order were exact.", "Orbital moments are means over a site's atoms, projected on orthogonalised (Löwdin) atomic orbitals, in second variation, and positive where parallel to the atom's spin.", "The dipolar part is summed over the spin density of the run without spin–orbit coupling. It leaves out each atom's field on itself, taking an atom to be all the points that lie nearest to it. With touching spheres as the atoms, it would be −0.008 meV per magnetic atom, in place of −0.007.", "In its projected form, r²SCAN sees the spin density only along the direction that is being tested, so a tilt of the spins away from that direction has no exchange field.", "The finest k-mesh has 8,100 points. The directions' energies are summed on it by tetrahedra, which have no smearing but converge more slowly with the k-mesh. The density, the spin and orbital moments and the elements' shares have a Gaussian smearing of 0.1 eV. The PAW data and the cutoff, of 561 eV, are the defaults of the DFT code."]}, "run_times": {"this_property": ["r²SCAN single point (8 atoms, 300 k-points, spin-polarised): 79 s on 4 vCPUs (Intel Xeon).", "NumPy and SciPy, dipolar sum over the spin density: 6 s on 4 vCPUs (Intel Xeon).", "r²SCAN single point with force-theorem magnetic anisotropy, continued from the converged state, 2 runs (8 atoms, 300 k-points, spin-polarised): 7.7 min (2,400-point k-mesh for the non-self-consistent bands) and 19 min (8,100-point k-mesh for the non-self-consistent bands) on 4 vCPUs (Intel Xeon).", "Together these used 1.9 vCPU-hours."]}}